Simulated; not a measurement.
{"formula": "Cu2BeGeSe4", "space_group": "I-42m", "property": "phonon spectrum", "method": {"name": "harmonic phonons by finite displacements in r²SCAN", "program": "The DFT code for the forces and phonopy 4.13 for the interpolation, with our own scripts for the force constants and sums", "known_error": "In our tests on crystals that r²SCAN makes metals without moments, the entropy at 298 K was typically 2% from the measured one and at worst 13% too low (13 crystals), the highest optical frequency at Γ, without any longitudinal shift, typically 4% and at worst 14% (14), and the zone's boundary wasn't tested."}, "notes": ["The force constants are from frozen waves at 4 distinct wavevectors, on a superlattice that is at least 10 Å across.", "The electrons are smeared by 0.15 eV, which weakens any anomaly that comes from the Fermi surface.", "The sums over the modes are given whether or not the crystal survives to each temperature, and leave out anharmonicity, thermal expansion and the electrons' part.", "The k-points can move a metal's low modes far: in our tests a denser mesh raised one by half in one metal, and made a large imaginary one real in another.", "An instability that the Fermi surface causes between the calculated wavevectors could be missed, as could a weak one to a uniform strain.", "The Debye temperature is that of a Debye spectrum with the same mean frequency, and can lie far from the usual one, which rests on the sound waves.", "The dispersion's lines are in the reciprocal axes of the conventional cell, and run from Γ up to the wave that doubles the primitive cell. A point with * is interpolated, which is least sure for the lowest branches, and can make a real mode imaginary.", "Wavevectors q are in the reciprocal axes of the conventional cell.", "The remaining notes are on the crystal's structure and ground state.", "r²SCAN puts Cu's and Ag's filled d levels too high, so such a compound's gap is typically 0.6 to 1.1 eV too narrow, and can close."], "caution": "Some of these results are doubtful; see the notes after them.", "structure": {"cell": {"a": 5.382, "c": 11.213}, "sites": [["Cu", "4d", 0, 0.5, 0.25], ["Be", "2a", 0, 0, 0], ["Ge", "2b", 0, 0, 0.5], ["Se", "8i", 0.238, 0.238, 0.1225]], "relaxed_in": "r²SCAN", "starting_structure": "a calculated one, made by putting other elements into a structure from the Materials Project or the Crystallography Open Database and relaxing it with the learned potential PET-OMat"}, "values": {"has_imaginary_modes": false, "highest_frequency_cm-1": 495, "optical_frequencies_at_gamma_cm-1": [77, 77, 80, 103, 103, 125, 176, 176, 182, 182, 187, 197, 197, 202, 234, 243, 243, 247, 410, 410, 491], "frequencies_at_zone_boundary_cm-1": {"q = (1/2, 1/2, 0)": [50, 57, 63, 64, 66, 80, 96, 96, 143, 158, 168, 178, 185, 194, 195, 206, 218, 223, 247, 248, 262, 410, 421, 489], "q = (0, 0, 1)": [56, 56, 64, 74, 74, 89, 89, 101, 120, 127, 186, 186, 187, 196, 196, 209, 210, 222, 246, 246, 248, 417, 417, 495], "q = (1/2, 0, 1/2)": [65, 66, 70, 72, 91, 94, 108, 111, 126, 150, 168, 173, 187, 190, 204, 204, 215, 216, 243, 250, 259, 415, 425, 457]}, "dispersion_cm-1": {"(ζ, 0, 0)": {"ζ = 0": [0, 0, 0, 77, 77, 80, 103, 103, 125, 176, 176, 182, 182, 187, 197, 197, 202, 234, 243, 243, 247, 410, 410, 491], "ζ = 1/4*": [39, 44, 63, 77, 88, 89, 92, 101, 125, 165, 173, 178, 189, 190, 192, 202, 205, 229, 242, 248, 251, 412, 416, 474], "ζ = 1/2*": [61, 68, 71, 71, 90, 95, 107, 116, 121, 157, 161, 177, 182, 195, 198, 210, 212, 217, 244, 250, 259, 415, 424, 457], "ζ = 3/4*": [58, 64, 66, 83, 83, 92, 93, 106, 124, 138, 173, 183, 184, 196, 203, 205, 211, 220, 245, 249, 253, 416, 422, 478], "ζ = 1": [56, 56, 64, 74, 74, 89, 89, 101, 120, 127, 186, 186, 187, 196, 196, 209, 210, 222, 246, 246, 248, 417, 417, 495]}, "(ζ, ζ, 0)": {"ζ = 0": [0, 0, 0, 77, 77, 80, 103, 103, 125, 176, 176, 182, 182, 187, 197, 197, 202, 234, 243, 243, 247, 410, 410, 491], "ζ = 1/8*": [26, 29, 50, 78, 80, 88, 97, 99, 125, 167, 175, 182, 189, 189, 195, 197, 205, 232, 245, 245, 249, 412, 412, 483], "ζ = 1/4*": [44, 59, 72, 81, 82, 85, 87, 103, 123, 160, 172, 180, 188, 192, 196, 198, 213, 226, 246, 247, 254, 414, 417, 473], "ζ = 3/8*": [53, 61, 69, 71, 78, 82, 86, 97, 137, 159, 169, 178, 185, 194, 195, 204, 221, 221, 248, 248, 259, 412, 420, 481], "ζ = 1/2": [50, 57, 63, 64, 66, 80, 96, 96, 143, 158, 168, 178, 185, 194, 195, 206, 218, 223, 247, 248, 262, 410, 421, 489]}, "(0, 0, ζ)": {"ζ = 0": [0, 0, 0, 77, 77, 80, 103, 103, 125, 176, 176, 182, 182, 187, 197, 197, 202, 234, 243, 243, 247, 410, 410, 491], "ζ = 1/4*": [21, 21, 34, 77, 77, 78, 101, 101, 122, 170, 180, 183, 183, 190, 197, 197, 203, 233, 244, 244, 247, 411, 411, 491], "ζ = 1/2*": [39, 39, 65, 72, 77, 77, 96, 96, 115, 159, 184, 184, 184, 197, 197, 197, 205, 230, 245, 245, 248, 413, 413, 493], "ζ = 3/4*": [51, 51, 66, 75, 75, 91, 91, 92, 110, 144, 185, 185, 186, 196, 196, 205, 208, 225, 246, 246, 248, 416, 416, 495], "ζ = 1": [56, 56, 64, 74, 74, 89, 89, 101, 120, 127, 186, 186, 187, 196, 196, 209, 210, 222, 246, 246, 248, 417, 417, 495]}}, "density_of_states": {"bin_width_cm-1": 25, "percent_of_modes": [0, 2, 12, 16, 5, 3, 9, 15, 12, 10, 4, 0, 0, 0, 0, 0, 8, 0, 2, 2]}, "mean_frequency_cm-1": 189, "mean_frequency_by_element_cm-1": {"Cu": 129, "Be": 417, "Ge": 188, "Se": 161}, "debye_temperature_of_the_mean_frequency_K": 362, "widest_gap_cm-1": 148, "branch_groups": [{"branches": 18, "range_cm-1": [0, 234], "kinetic_energy_percent": {"Se": 59, "Cu": 33}}, {"branches": 3, "range_cm-1": [242, 262], "kinetic_energy_percent": {"Ge": 57, "Se": 42}}, {"branches": 2, "range_cm-1": [410, 425], "kinetic_energy_percent": {"Be": 94}}, {"branches": 1, "range_cm-1": [457, 495], "kinetic_energy_percent": {"Be": 93}}], "zero_point_energy_meV_per_atom": 35.1, "vibrational_free_energy_meV_per_atom": {"50 K": 34, "100 K": 30, "200 K": 12, "298 K": -18, "600 K": -149, "1000 K": -383}, "vibrational_entropy_J_per_K_mol_atoms": {"50 K": 3.9, "100 K": 11.5, "200 K": 24.1, "298 K": 32.9, "600 K": 49.5, "1000 K": 62.1}, "isochoric_heat_capacity_J_per_K_mol_atoms": {"50 K": 7.3, "100 K": 14.8, "200 K": 20.9, "298 K": 22.9, "600 K": 24.4, "1000 K": 24.7}, "isochoric_specific_heat_at_298_K_J_per_g_K": 0.349, "mean_on_site_force_constant_N_per_m": {"Cu": 76, "Be": 96, "Ge": 180, "Se": 144}, "rms_displacement_along_one_axis_at_298_K_Å": {"Cu": 0.119, "Be": 0.105, "Ge": 0.087, "Se": 0.091}, "rms_displacement_along_one_axis_at_0_K_Å": {"Cu": 0.051, "Be": 0.072, "Ge": 0.041, "Se": 0.041}, "rms_displacement_by_axis_at_298_K_Å": {"Cu": {"c": 0.116, "perpendicular to c": 0.121}, "Be": {"c": 0.106, "perpendicular to c": 0.104}, "Ge": {"c": 0.088, "perpendicular to c": 0.087}, "Se": {"c": 0.089, "perpendicular to c": 0.091}}}, "ground_state": {"method": "r²SCAN", "program": "dft", "energy_above_hull_meV_per_atom": 36, "magnetic_order": "none"}, "notes_on_the_results": {"notes": ["The zone's boundary is listed only where a wave doubles the cell. The softest mode there has 56% of its kinetic energy on Cu and 44% on Se, and moves the atoms mostly perpendicular to c. Cu moves furthest.", "It's calculated as a metal, without LO–TO splitting, so if the real crystal has a gap, the top of each band of modes may be too low."]}, "run_times": {"this_property": ["r²SCAN single point (8 atoms, 600 k-points): 60 s on 4 vCPUs (Intel Xeon).", "r²SCAN single point, 34 runs: from 19 s (8 atoms, 600 k-points) to 89 s (16 atoms, 300 k-points) on 16 vCPUs, summing to 23 min.", "phonopy, phonon spectrum and thermal properties from given force constants (8 atoms): 1 s on 4 vCPUs (Intel Xeon).", "phonopy, phonon density of states from given force constants (8 atoms): 1 s on 4 vCPUs (Intel Xeon).", "phonopy, phonon dispersion from given force constants (8 atoms): 1 s on 4 vCPUs (Intel Xeon).", "Together these used 6.3 vCPU-hours."]}}